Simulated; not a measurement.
{"formula": "Ca3PtZn3", "space_group": "C2/m", "property": "Bader charges", "method": {"name": "r²SCAN, with Bader's analysis of the density", "program": "our DFT code", "known_error": "In our tests on over 100 crystals, our DFT code's and VASP's mean charges of an element differed by 0.01 e in the median, and by about 0.3 e at most, in perchlorates, where our DFT code's match a calculation with all the electrons."}, "notes": ["Sites are numbered by element in the order of the structure's list, and are given only where an element's atoms differ by 0.05 e or more.", "A Bader charge is not an oxidation state: in a salt it's usually smaller, and in an alloy it also counts how the atoms share the space.", "Our own script averages the atoms' charges, and gives any maximum of the density on a bond between two like atoms of a non-metal or metalloid to those atoms.", "Electrons between the atoms, as in an electride, count as an atom's unless the density has a maximum there.", "The values leave out spin–orbit coupling."], "values": {"mean_charges_e": {"Ca": 1.34, "Pt": -1.69, "Zn": -0.78}, "charges_of_unlike_sites_e": {"Ca1": 1.38, "Ca2": 1.3, "Ca3": 1.34, "Zn1": -0.09, "Zn2": -1.27, "Zn3": -0.97}, "mean_basin_volumes_Å3": {"Ca": 15.8, "Pt": 31.3, "Zn": 28.6}}, "structure": {"cell": {"a": 10.746, "b": 4.239, "c": 15.117, "beta": 106.98}, "sites": [["Ca", "4i", 0.0258, 0, 0.3873], ["Ca", "4i", 0.1113, 0, 0.9217], ["Ca", "4i", 0.2518, 0, 0.2412], ["Pt", "4i", 0.2678, 0, 0.6177], ["Zn", "4i", 0.3398, 0, 0.4649], ["Zn", "4i", 0.4054, 0, 0.923], ["Zn", "4i", 0.4531, 0, 0.768]], "relaxed_in": "r²SCAN", "starting_structure": "a calculated one from the Alexandria database"}, "ground_state": {"method": "r²SCAN", "program": "our DFT code", "energy_above_hull_meV_per_atom": 34, "magnetic_order": "none"}, "run_times": {"this_property": ["Our DFT code, r²SCAN single point with Bader charges (14 atoms, 288 k-points): 17 s on 16 vCPUs (AMD EPYC)."]}}